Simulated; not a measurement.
{"formula": "La7Ga3N2", "space_group": "Cmmm", "property": "orbital make-up of the electronic states", "method": {"name": "r²SCAN, with Löwdin's projections of the states", "program": "our DFT code", "known_error": "In our tests on 61 crystals, our DFT code and VASP agreed within 0.05 eV on a centre and 1 point on a share nine times in ten, but another choice of orbitals often changes a share by 10 to 60% of itself, and typically moves a centre by 0.1 eV, or by 0.3 for an early metal's d and 0.7 for a metal's p."}, "notes": ["Our DFT code projects the states on free atoms' orbitals, made orthogonal by Löwdin's method, and our own script averages over energy, so counts and shares are approximate.", "A shell's centre is the mean energy of the middle 80% of its filled states, over all its element's atoms, and its marks are the means around their 10% and 90% points. Its count includes its share of the bonds, so a formally empty shell has one too.", "What a shell has below the lowest energy that is counted, as in the 2s bands of N, O and F, is left out, so its count can be short.", "Energies are from the Fermi level, and states are counted down to −12 eV, or −17 for Ga 4s. A shell may have gaps between its marks, so its centre is a mean and needn't be a level. Weight in a distant band can pull a mark far out, and the centre too.", "Densities of states are of both spins, and are converged to about 5%, except beside narrow peaks and in dips. Those at the Fermi level are averaged over about 0.1 eV, so beside a steep edge they take in its tail.", "The rest of the states lies in shells that aren't named, such as most elements' outer s, or in no orbital, as between the atoms. Most metals' empty p shells aren't projected on, so their neighbours' counts and shares take in part of that weight.", "The d shell of La is wide enough to take in part of the neighbours' states, so its weight in the filled states and at the Fermi level can be too high.", "The f shell of La is empty in the free atom, so its count is mixed in from other states, and its weight in the filled states and at the Fermi level depends much on the projection."], "values": {"filled_shells": {"La 5d": {"electrons_per_atom": 1.9, "centre_eV": -1.68, "lower_mark_eV": -4.8, "upper_mark_eV": -0.2}, "La 4f": {"electrons_per_atom": 0.2, "centre_eV": -1.74, "lower_mark_eV": -3.9, "upper_mark_eV": -0.2}, "Ga 4s": {"electrons_per_atom": 1.3, "centre_eV": -5.6, "lower_mark_eV": -6.1, "upper_mark_eV": -4.8}, "Ga 4p": {"electrons_per_atom": 2.1, "centre_eV": -1.14, "lower_mark_eV": -1.9, "upper_mark_eV": -0.4}, "N 2p": {"electrons_per_atom": 3.8, "centre_eV": -3.17, "lower_mark_eV": -4.1, "upper_mark_eV": -2.0}}, "states_at_the_fermi_level_per_eV_per_atom": 0.69, "mean_states_per_eV_per_atom_in_ranges_from_the_fermi_level": {"−1.5 to 0 eV": 0.78, "−0.3 to 0 eV": 0.69, "0 to 0.3 eV": 0.57, "0 to 1.5 eV": 0.94}, "shares_at_the_fermi_level_percent": {"La 5d": 65, "Ga 4p": 20, "La 4f": 8, "N 2p": 1, "Ga 4s": 1, "the rest": 5}, "states_at_the_fermi_level_per_eV_per_atom_of_its_element": {"La 5d": 0.77, "La 4f": 0.091, "Ga 4s": 0.024, "Ga 4p": 0.56, "N 2p": 0.046}}, "structure": {"cell": {"a": 5.117, "b": 24.855, "c": 4.945}, "sites": [["La", "2a", 0, 0, 0], ["La", "4i", 0, 0.2044, 0], ["La", "4i", 0, 0.3964, 0], ["La", "4j", 0, 0.0977, 0.5], ["Ga", "2c", 0.5, 0, 0.5], ["Ga", "4j", 0, 0.308, 0.5], ["N", "4i", 0, 0.1043, 0]], "relaxed_in": "r²SCAN", "starting_structure": "a calculated one from the Alexandria database"}, "ground_state": {"method": "r²SCAN", "program": "our DFT code", "energy_above_hull_meV_per_atom": 65, "magnetic_order": "none"}, "notes_on_the_results": {"notes": ["Within 1.5 eV of the Fermi level the density of states, per eV and atom and averaged over about 0.1 eV, is highest (1.50) at +1.35 eV. Within 1.5 eV of the Fermi level it is lowest (0.55) at +0.20 eV."]}, "run_times": {"this_property": ["Our DFT code, r²SCAN single point with density of states (12 atoms, 7×7×7 k-mesh, 13×13×13 k-mesh for the density of states): 65 s on 16 vCPUs (AMD EPYC)."]}}